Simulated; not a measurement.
{"formula": "PbV2O6", "space_group": "Pnma", "property": "relaxed structure and formation energy", "method": {"name": "r²SCAN", "program": "dft", "known_error": "On oxides and halides in our tests, it missed measured formation enthalpies by 0.07 eV per atom and volumes by 1% on average. Its competing phases and elements may have used any of our builds. Put on one zero, their energies agreed within 0.13 meV per atom in nine of ten, but about one magnetic run in fifty ended in another state."}, "notes": ["The values with spin–orbit coupling rest on a further run, with no atom moved. All the others leave it out. In our tests on four compounds of Pb, formation energies lay 0.12 eV per atom below measured enthalpies on average without the coupling, and 0.03 below with it.", "The hull is built from a list of measured and predicted phases of these elements, in the same method. Most of those were relaxed by a learned potential and then loosely by DFT, which in a few left the potential's cell as it was.", "In our tests the cohesive energies of 22 transition metals missed by 0.4 eV per atom on average, and a compound carries its elements' errors in proportion.", "Without spin–orbit coupling, which lowers free atoms of Tl, Pb, Bi and Po, the cohesive energy is too high.", "A label such as V1 counts that element's sites, in the structure's order.", "The formation energy is relative to fcc Pb, bcc V and O₂ molecules.", "A real form can lie above another if it is made at high pressure or temperature. DFT can also misrank two forms, as r²SCAN puts rutile above anatase, and hcp Co above bcc.", "In our tests on thirteen oxides of pentavalent V, the gap in r²SCAN was from 13% narrower than the measured one to 30% wider, and more often wider."], "values": {"formation_energy_eV_per_atom": -2.294, "energy_above_hull_meV_per_atom": 11, "cohesive_energy_eV_per_atom": 5.54, "band_gap_eV": 2.39, "gap_is_direct": false, "least_direct_gap_eV": 2.5, "density_g_per_cm3": 5.89, "volume_Å3_per_atom": 12.68, "magnetic_order": "none", "formation_energy_with_spin_orbit_eV_per_atom": -2.253, "band_gap_with_spin_orbit_eV": 2.34, "least_direct_gap_with_spin_orbit_eV": 2.46, "dimensions_of_bonding": 3, "is_polar": false, "nearest_neighbours_Å": {"V–O": 1.6, "Pb–O": 2.58}, "neighbours": {"Pb": "9 O (8 at 2.58 to 2.66 and 1 at 3.00 Å)", "V1": "5 O (2 at 1.64 to 1.67 and 3 at 1.91 to 2.05 Å, the nearest two 110° apart) [distorted VO₅ square pyramid]", "V2": "5 O at 1.60 to 2.03 Å [distorted VO₅ square pyramid; 1 more O at 2.65 Å]", "O1": "3 V (2 at 1.91 and 1 at 2.03 Å)", "O2 and O6": "1 V at 1.64 to 1.67 Å and 2 Pb at 2.64 to 2.66 Å", "O3": "1 V at 1.60 Å and 1 Pb at 2.58 Å (V–O–Pb 133°)", "O4": "3 V (2 at 1.90 and 1 at 2.05 Å) and 1 Pb at 3.00 Å", "O5": "1 V at 1.71 Å and 3 Pb (2 at 2.61 and 1 at 2.63 Å)"}, "shortest_distances_of_other_pairs_Å": {"V–V": 3.04, "Pb–V": 3.51, "Pb–Pb": 3.63}, "lowest_mixture_of_other_formulas": [{"formula": "Pb2V2O7", "space_group": "P2_1/c", "share_of_atoms": 0.611, "formation_energy_eV_per_atom": -2.194, "structure_is_from": "the Materials Project"}, {"formula": "V2O5", "space_group": "P4/n", "share_of_atoms": 0.389, "formation_energy_eV_per_atom": -2.478, "structure_is_from": "our own calculations"}], "energy_above_that_mixture_meV_per_atom": 11}, "measured": ["The measured bulk modulus is 86.1 GPa, at room temperature, by x-ray diffraction under pressure, on a powder (Sánchez Martín et al., Dalton Transactions, 2024).", "Measured: band gap 2.6 eV.", "Measured: density 5.88 g/cm³.", "Measured: formation enthalpy -1842 kJ/mol (room-temperature solution calorimetry)."], "structure": {"cell": {"a": 9.771, "b": 3.628, "c": 12.876}, "sites": [["Pb", "4c", 0.1319, 0.25, 0.1171], ["V", "4c", 0.0052, 0.25, 0.6318], ["V", "4c", 0.2396, 0.25, 0.4053], ["O", "4c", 0.0317, 0.25, 0.4041], ["O", "4c", 0.1726, 0.25, 0.6049], ["O", "4c", 0.2783, 0.25, 0.2842], ["O", "4c", 0.3113, 0.25, 0.928], ["O", "4c", 0.3904, 0.25, 0.4723], ["O", "4c", 0.4811, 0.25, 0.7419]], "relaxed_in": "r²SCAN", "before_relaxation": {"source": "a calculated one from the Materials Project", "space_group": "Pnma", "cell": {"a": 9.963, "b": 3.678, "c": 13.089}, "sites": [["Pb", "4c", 0.1301, 0.25, 0.1193], ["V", "4c", 0.0042, 0.25, 0.6273], ["V", "4c", 0.2408, 0.25, 0.4093], ["O", "4c", 0.0329, 0.25, 0.4101], ["O", "4c", 0.1734, 0.25, 0.6045], ["O", "4c", 0.2783, 0.25, 0.2873], ["O", "4c", 0.3088, 0.25, 0.9314], ["O", "4c", 0.3927, 0.25, 0.4758], ["O", "4c", 0.4771, 0.25, 0.7463]]}}, "notes_on_the_results": {"notes": ["DFT reaches this structure both by itself and after a learned potential has taken the relaxation's first steps. No distortion of lower symmetry was looked for, except any that an order of spins or orbitals brings, so the crystal may be unstable against one.", "Through its 9 O, Pb shares faces with 2 Pb, edges with 2 Pb and 2 V, and corners with 7 V. Through its 5 O, V1 shares edges with 2 V, and corners with 5 Pb and 2 V (V–O–V 144°). Through its 5 O, V2 shares edges with 2 Pb and 2 V, and corners with 2 Pb and 2 V (V–O–V 145°).", "Another structure of this formula, one from the Materials Project in space group C2/m, lies 7 meV per atom below the crystal. That structure has a formation energy of −2.301 eV per atom and 14.4 Å³ per atom, and is listed with 18 atoms in its primitive cell. On its own mesh of k-points, that structure's gap is 2.4 eV in r²SCAN. The Materials Project or the COD lists a sample in that space group.", "The V₂O₅ in the mixture lies 12 meV per atom below a measured form, which is in space group Pmmn (COD 2020756).", "The relaxed crystal is itself among the listed phases, one from the Materials Project, and the Materials Project or the COD lists a sample in its space group.", "No moments survive from a start with parallel spins.", "The band gap is indirect, from Γ to the zone-boundary point k = (0, 0.5, 0.5). The least direct gap lies at Γ. Here k is in the reciprocal axes of the conventional cell."]}, "run_times": {"relaxation_and_ground_state": ["The learned potential PET-OMat, first guess at the structure, which DFT may not use (36 atoms): 10 s on 4 vCPUs (Intel Xeon).", "r²SCAN single point, 3 runs (36 atoms): from 14 s (12 k-points) to 37 s (20 k-points, spin-polarised) on 4 vCPUs (AMD EPYC), summing to 85 s.", "r²SCAN relaxation, 3 runs (36 atoms): from 13 s (12 k-points, 9 steps) to 19 s (20 k-points, 11 steps) on 16 vCPUs (AMD EPYC), summing to 45 s.", "r²SCAN single point with band energies, 2 runs (36 atoms, 20 k-points): 13 s (bands at 26 k-points) and 24 s (bands at 67 k-points) on 16 vCPUs (AMD EPYC).", "r²SCAN+SOC single point with band energies (36 atoms, 12 k-points, bands at 15 k-points): 41 s on 16 vCPUs (AMD EPYC).", "Together these used 39 vCPU-minutes."]}}